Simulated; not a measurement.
{"formula": "CaBiInBr6", "space_group": "P-31c", "property": "refractive index and optical absorption", "method": {"name": "r²SCAN with spin–orbit coupling, by independent particles, with the shift that would give HSE06's gap without the coupling, and without excitons, local fields or phonons", "program": "dft", "known_error": "In our tests it missed 15 measured gaps of compounds of Tl, Pb or Bi by 0.4 eV on average, mostly too low, and eight refractive indices were 4% too high."}, "notes": ["Each transition is smeared by 0.1 eV, which limits how well an onset is placed.", "The remaining notes are on the crystal's structure and ground state.", "Without spin–orbit coupling, the gap in r²SCAN+rVV10 of a compound of Pb, Bi or Po can be far wider than the real one, as it is in PbTe and Bi₂Te₃.", "With spin–orbit coupling a gap in r²SCAN+rVV10 is usually too narrow, so it needn't be nearer the real one than the gap without."], "caution": "Some of these results are doubtful; see the notes after them.", "structure": {"cell": {"a": 7.396, "c": 13.689}, "sites": [["Ca", "2c", "1/3", "2/3", 0.25], ["Bi", "2d", "2/3", "1/3", 0.25], ["In", "2b", 0, 0, 0], ["Br", "12i", 0.0019, 0.3664, 0.629]], "relaxed_in": "r²SCAN+rVV10", "starting_structure": "a calculated one from the Alexandria database"}, "values": {"refractive_index_at_long_wavelengths": 2.17, "electronic_permittivity": 4.7, "refractive_index_at_589_nm": 2.54, "birefringence_at_long_wavelengths": 0.0, "birefringence_at_589_nm": 0.004, "abbe_number": null, "onset_of_direct_absorption_at_1_per_μm_eV": 2.04, "onset_above_band_gap_eV": 0.03, "onset_of_direct_absorption_at_10_per_μm_eV": 2.37, "direct_absorption_at_589_nm_per_μm": 1.8, "efficiency_of_an_ideal_solar_cell_0.5_μm_thick_by_direct_absorption_percent": 20.1}, "ground_state": {"method": "r²SCAN+rVV10", "program": "dft", "energy_above_hull_meV_per_atom": 57, "magnetic_order": "none"}, "notes_on_the_results": {"notes": ["Every transition is moved up by 0.38 eV, which without the coupling would make the least direct gap 3.11 eV, as in HSE06. The coupling narrows r²SCAN's least direct gap by 1.10 eV, to 1.63 eV, which the shift makes 2.02 eV. It narrows r²SCAN's band gap by 1.03 eV, and the same change turns the 3.04 eV in HSE06 into 2.00 eV.", "The absorption at 589 nm is rough: near that height above the edge, a sum on this k-mesh without the coupling is up to 50% off the converged absorption. The absorption that is given below without the coupling is the converged one.", "The polarisations' onsets lie close together: their spread, from where one reaches 1 per μm to where all do, is 0.01 eV.", "Up to 9 eV, the mean ε₂, smoothed by 0.1 eV, has 5 peaks, of which the lowest in energy and the most prominent are 3.0 at 2.5 eV, 4.3 at 4.4 eV, 5.1 at 5.2 eV and 5.3 at 6.1 eV.", "Light of 589 nm lies above the direct gap, so the index there is the real part of a complex one, which we haven't tested and which can change fast with the wavelength. The mean index rises by 0.0002 from 656 to 486 nm, for an Abbe number of 6679.4, which doesn't count, since the crystal absorbs at or near those wavelengths.", "Sunlight (AM1.5G) offers 14.5 mA/cm² above the band gap of 2.00 eV, of which a film 500 nm thick on a mirror, with no reflection at its front, absorbs 12.8. With only the radiative loss of a perfect absorber with that gap, a film's efficiency would be 20.1%.", "Without the coupling, by the same functional and shift, absorption would reach 1 per μm at 3.11 eV, which is 0.07 eV above its band gap of 3.04 eV; the index at 589 nm would be 2.24; the Abbe number would be 9.4; a film's efficiency would be 3.2%."]}, "run_times": {"this_property": ["r²SCAN single point, 2 runs (18 atoms): 19 s (75 k-points) and 23 s (18 k-points) on 4 vCPUs (Intel Xeon).", "r²SCAN single point with band energies, 3 runs (18 atoms, 18 k-points): from 16 s (bands at 32 k-points) to 19 s (bands at 29 k-points) on 16 vCPUs (Intel Xeon), summing to 52 s.", "HSE06 single point with band energies (18 atoms, 18 k-points, bands at 4 k-points): 40 s on 32 vCPUs (Intel Xeon).", "r²SCAN+SOC single point with band energies (18 atoms, 18 k-points, with a search for the band edges over many further k-points): 17 s on 16 vCPUs (Intel Xeon).", "r²SCAN+SOC single point with independent-particle optics (18 atoms, 48 k-points, 1,296-point k-mesh for the optics, 400 bands): 20 min on 16 vCPUs (Intel Xeon).", "r²SCAN single point with independent-particle optics (18 atoms, 48 k-points, 1,296-point k-mesh for the optics, 200 bands): 89 s on 16 vCPUs (Intel Xeon).", "r²SCAN single point with independent-particle optics (18 atoms, 32 k-points, 200 bands, k·p interpolation between the k-points): 2.8 min on 4 vCPUs (Intel Xeon).", "Together these used 6.7 vCPU-hours."]}}